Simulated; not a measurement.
{"formula": "LuHoGe2O7", "space_group": "P4_12_12", "property": "random alloy", "of": {"alloy": "(Lu1-xHox)2Ge2O7", "x": 0.5}, "method": {"name": "r²SCAN on a special quasirandom cell of 88 atoms, at 0 K and without the entropy of mixing; the gap is HSE06's without spin–orbit coupling, self-consistent on one k-point, plus what a dense mesh adds in the end members, and with degenerate band edges averaged", "program": "Our DFT code, and icet 4.0 for the arrangement", "known_error": "In our tests on crystals other than halides to which it gave 4 to 6 eV, HSE06 missed 14 measured band gaps by 0.4 eV on average, nearly always too narrow, and 28 edges of absorption by as much, either way; in 15 alloys, mostly of tetrahedral semiconductors, its bowing was 0.2 eV off on average."}, "notes": ["Real 4f levels can lie within the gap, and absorb light below it.", "Holding 4f in the core leaves false steps in volume: in our tests on insulators it was about 2% too large with Pr or Nd and 1 to 2% too small with Dy to Tm, against about 0.5% too large with La, Y or Lu. So the end members' difference in size, and the mixing energy that comes from it, can be far off where that difference is small.", "The distances are means over each shared site's 7 nearest atoms.", "Ho is calculated as trivalent, with its 4f electrons held in the core, so their moment and levels are left out. Its PAW file is pslibrary's, regenerated with an added f projector that was set by agreement with VASP.", "Holding 4f in the core leaves false steps in formation energy from one lanthanide to the next. In our tests against measurement, and relative to La₂O₃, the sesquioxides in plain r²SCAN are bound too weakly by 0.4 eV for each Pr, 0.25 for Nd and 0.1 for Sm, and too strongly by up to 0.1 for Tb to Er and 0.2 for Tm. Gd's and Lu's, with 4f in the valence, are 0.15 and 0.2 too weak on that scale. The steps are smaller in alloys. A frozen 4f shell overstates the lanthanides' contraction. In our r²SCAN tests against measured cells, insulators' volumes were typically 2% too large with Pr or Nd and 1 to 2% too small with Dy to Tm, against 0.5% too large with Y, La or Lu."], "caution": "Some of these results are doubtful; see the notes after them.", "structure": {"cell": {"a": 6.751, "c": 12.294}, "sites": [[{"Lu": 0.5, "Ho": 0.5}, "8b", 0.1265, 0.3549, 0.1144], ["Ge", "8b", 0.1006, 0.1507, 0.6316], ["O", "4a", 0.8042, 0.8042, 0], ["O", "8b", 0.0345, 0.0779, 0.8719], ["O", "8b", 0.0642, 0.6623, 0.1791], ["O", "8b", 0.143, 0.3196, 0.2942]], "relaxed_in": "r²SCAN", "starting_structure": "one between the relaxed Lu2Ge2O7 and Ho2Ge2O7, both begun in the structure of Lu2Ge2O7, which is a calculated one from the Materials Project"}, "values": {"band_gap_eV": 5.71, "band_gap_with_spin_orbit_eV": null, "gap_type": "direct", "valence_top_at": "Γ", "conduction_bottom_at": "Γ", "bowing_at_this_x_eV": 0.01, "end_members_gaps_in_this_structure_eV": {"Lu2Ge2O7": 5.65, "Ho2Ge2O7": 5.78}, "mixing_energy_meV_per_atom": 0.3, "interaction_parameter_eV_per_shared_site": 0.006, "formation_energy_eV_per_atom": -2.847, "density_g_per_cm3": 7.08, "volume_Å3_per_atom": 12.74, "volume_above_vegards_law_percent": 0.0, "mean_nearest_neighbour_distances_Å": {"Lu–O": 2.29, "Ho–O": 2.32}}, "ground_state": {"method": "r²SCAN", "program": "our DFT code", "energy_above_hull_meV_per_atom": 15}, "notes_on_the_results": {"notes": ["Those differ slightly, which adds to the error of any difference between the runs, and can by itself fail a check.", "The gap with spin–orbit coupling isn't given, since our DFT code can't add it with the PAW data that hold the 4f electrons of Ho in the core.", "Among measured and predicted phases the hull is of Ho2Ge2O7 (Fd-3m) and Lu2Ge2O7 (Fd-3m), and lies 15 meV per atom below the end members in this structure, from which the mixing energy is taken.", "The structure is the supercell's average, in Lu2Ge2O7's symmetry, and the atoms lie up to 0.07 Å from its sites. A learned potential took the relaxation's first steps, and DFT finished it.", "The formation energy is relative to hcp Lu (ferromagnetic in r²SCAN, unlike the real metal; the moments lower that metal by about 25 meV per Lu atom), hcp Ho (taken without spin, though weak 5d moments would lower that metal by about 20 meV per atom in r²SCAN with 4f frozen), diamond Ge and O₂ molecules.", "The Lu₂Ge₂O₇ on the hull lies 18 meV per atom below a measured form, which is in space group P4_12_12 (COD 1563634)."]}, "run_times": {"this_property": ["The learned potential PET-MAD, first guess at the structure, which DFT may not use (44 atoms): 15 s on 4 vCPUs (AMD EPYC).", "Our DFT code, r²SCAN single point (44 atoms, 16 k-points, spin-polarised): 45 s on 4 vCPUs (AMD EPYC).", "Our DFT code, r²SCAN single point (44 atoms, 64 k-points): 24 s on 16 vCPUs (AMD EPYC).", "Our DFT code, r²SCAN relaxation (44 atoms, 16 k-points, 5 steps): 18 s on 16 vCPUs (AMD EPYC).", "Our DFT code, r²SCAN single point with band energies (44 atoms, 16 k-points, bands at 30 k-points): 22 s on 16 vCPUs (AMD EPYC).", "Our DFT code, r²SCAN single point with band energies (44 atoms, 16 k-points, bands at 3 k-points): 31 s on 4 vCPUs (AMD EPYC).", "The learned potential PET-OMat, first guess at the structure, which DFT may not use (44 atoms): 9 s on 4 vCPUs (Intel Xeon).", "Our DFT code, r²SCAN single point, 3 runs (44 atoms, 16 k-points): from 65 s to 72 s on 4 vCPUs (Intel Xeon), summing to 3.5 min.", "Our DFT code, r²SCAN single point (44 atoms, 64 k-points): 34 s on 16 vCPUs (Intel Xeon).", "Our DFT code, r²SCAN relaxation, 2 runs: 13 s (44 atoms, 16 k-points, 6 steps) and 1.8 min (88 atoms, 2×2×2 k-mesh, 5 steps) on 16 vCPUs (Intel Xeon).", "Our DFT code, r²SCAN single point with band energies (44 atoms, 16 k-points, bands at 30 k-points): 53 s on 16 vCPUs (Intel Xeon).", "Our DFT code, r²SCAN single point with band energies, 2 runs: 49 s (44 atoms, 16 k-points, bands at 3 k-points) and 50 s (88 atoms, 1 k-point, bands at 1 k-point) on 4 vCPUs (Intel Xeon).", "The learned potential PET-OMat, relaxations of the shaken end members, with the choice of their supercell (88 atoms): 38 s on 4 vCPUs (Intel Xeon).", "Our DFT code, HSE06 single point with band energies, 2 runs (44 atoms, bands at 1 k-point): 30 s (2 k-points) and 43 s (8 k-points) on 16 vCPUs.", "Our DFT code, HSE06 single point with band energies, 2 runs (44 atoms, bands at 1 k-point): 2.1 min (2 k-points) and 3.3 min (8 k-points) on 16 vCPUs.", "icet and the learned potential PET-OMat, search for a special quasirandom structure, and its relaxation to start DFT from (88 atoms): 35 s on 4 vCPUs (Intel Xeon).", "Our DFT code, HSE06 single point with unfolded bands (88 atoms, 1 k-point, bands at 1 k-point): 7.2 min on 16 vCPUs (AMD EPYC).", "Together these used 5.5 vCPU-hours.", "Its runs, timed or not, include those on its pure end members."]}}